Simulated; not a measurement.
{"formula": "SrAu6In4", "space_group": "P-6", "property": "Mössbauer parameters", "of": {"nucleus": "197Au"}, "method": {"name": "r²SCAN", "program": "dft", "known_error": "Those of linear gold(I) were 11 to 38% too small, and those of square-planar gold(III) up to 1.9 mm/s off, most of all where the measured one is near zero."}, "notes": ["Spin–orbit coupling is left out, which can move the gradients at and beside Au and In. In our tests it moved some heavy elements' by next to nothing, and Bi's in Bi₂Se₃ by over half.", "The line was fitted to shifts from −1.47 to +2.45 mm/s, so one outside that range may be further off."], "caution": "Some of these results are doubtful; see the notes after them.", "values": {"sites": {"Au1": {"isomer_shift_mm_per_s": null, "quadrupole_splitting_mm_per_s": 1.35, "Vzz_1e21_V_per_m2": 12.7, "asymmetry": 0.14, "Vzz_axis": "at right angles to c"}, "Au2": {"isomer_shift_mm_per_s": null, "quadrupole_splitting_mm_per_s": 1.29, "Vzz_1e21_V_per_m2": 12.2, "asymmetry": 0.01, "Vzz_axis": "at right angles to c"}}}, "structure": {"cell": {"a": 7.885, "c": 4.509}, "sites": [["Sr", "1a", 0, 0, 0], ["Au", "3j", 0.4711, 0.1013, 0], ["Au", "3k", 0.1292, 0.3914, 0.5], ["In", "1c", "1/3", "2/3", 0], ["In", "3k", 0.404, 0.2871, 0.5]], "relaxed_in": "r²SCAN", "starting_structure": "a calculated one from the Alexandria database"}, "ground_state": {"method": "r²SCAN", "program": "dft", "energy_above_hull_meV_per_atom": 34, "magnetic_order": "none"}, "notes_on_the_results": {"notes": ["The parameters are for atoms at rest. Velocities are for the γ ray of 77.3 keV. The splitting has the sign of eQVzz, for the ground level's tabulated quadrupole moment Q of +547 mb (Stone, IAEA, INDC(NDS)-0833, 2021). A site's number counts its element's sites in the structure's order.", "At Au1 the isomer shift comes out as +2.34 mm/s.", "At Au1, a coarser mesh of k-points changes the quadrupole splitting by 0.08 mm/s.", "At Au2 the isomer shift comes out as +2.83 mm/s.", "At Au2, a coarser mesh of k-points changes the quadrupole splitting by 0.07 mm/s.", "By Löwdin's projections in the DFT code, Au1's d orbitals hold 9.68 electrons, and dxy + dx²−y² − (dxz + dyz)/2 − dz² is −0.01, with z along the axis of Vzz; Au2's d orbitals hold 9.68 electrons, and dxy + dx²−y² − (dxz + dyz)/2 − dz² is −0.01, with z along the axis of Vzz. These counts move charge from anions to cations, so they compare only between sites with like neighbours, and to about 0.03 electron. A positive imbalance makes Vzz more positive, but uneven p orbitals, which aren't counted, often outweigh it.", "The isomer shift is against a source in Pt, from the density at the nucleus by a straight line that is fitted to the measured shifts of 12 sites. It misses those by nearly a fifth of their range, so the shift isn't given as a value."]}, "run_times": {"this_property": ["r²SCAN single point with electric field gradients (11 atoms, 896 k-points): 1.9 min on 4 vCPUs (Intel Xeon).", "r²SCAN single point with electric field gradients on a coarser k-mesh as a check (11 atoms, 539 k-points): 38 s on 4 vCPUs (Intel Xeon).", "r²SCAN single point (11 atoms, 539 k-points): 57 s on 4 vCPUs (AMD EPYC).", "Together these used 14 vCPU-minutes."]}}